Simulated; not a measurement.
{"material": "Zr2Zn", "space_group": "I4/mmm (139)", "method": "Plane-wave PAW DFT in our DFT code, on a perfect, fully ordered crystal, which may really be disordered, or stable only at another pressure or temperature. The main method, r²SCAN, relaxed it at 0 K within its space group, and searched its primitive cell for a lower electronic or magnetic state. Its Fermi surface is in r²SCAN, PBEsol, LAK (the meta-GGA of Lebeda, Aschebrock and Kümmel), HSE06 and r²SCAN with spin–orbit coupling, all from that structure and any moments, with no further search. Spin–orbit coupling is left out unless it's named. The interpolated bands were cut into sheets at a row of energies, for a thermal mean at 295 K, and Chambers's formula was summed over the electrons' semiclassical orbits on them, without magnetic breakdown. Except in any section on phonons, the scattering isn't calculated. Every state is assumed to have either the same mean free path λ or the same relaxation time, whose size then cancels from the weak-field Hall coefficient.", "definitions": "The Hall tensor R is that of E = (R B) × J, and is negative for electrons. Its mean is a third of its trace. The Hall density is 1/|eR|, from that mean, and counts the carriers only for a single round pocket. ρλ is the resistivity times an equal path, and its mean is that of the mean conductivity. The Hall mobility is the size of the mean R over the mean resistivity, so in an anisotropic metal it mixes directions. It's left out where the anisotropy is extreme, or puts it above the mobility for every choice of axes. The ballistic conductance is per area of the named plane. x lies along a, y in the plane of a and b, and z at right angles to both.", "tests": "Our tests, as shares of a Hall tensor's largest component (or of 0.5e-10 m³/C, if that is more), for assumed scattering: in the main method, finer meshes and sheets moved about 4,000 metals' tensors at 0 K by a median 0.3%, about one in 100 by over 10%, and the worst by 56%. Our own sum over the triangles stands in for the orbits where the usual sheets failed, where ρλ differs over tenfold between directions, or where the tensors at 0 and 295 K lie very far apart. In PBEsol, VASP with BoltzTraP2 repeated 131 cells of up to 8 atoms within a median 2.5% for equal paths and 5% for equal times, though a tenth were over about 20% off, and the worst 73%. The finer settings moved the mean transverse magnetoresistance at 100 T nm by a median 0.3% of itself and up to 20%, where it's over 0.001%. HSE06's k-mesh is twice as coarse as the others', and neither it nor the phonons' meshes were tested.", "lab_check": "Our Hall coefficients missed their lab check, which was fixed beforehand for equal paths. In 15 nonmagnetic compounds at room temperature, two of them silicides and none an aluminide, the main method's differed from the measured ones by a median 59%, with one sign wrong, and 5 of 14 elements' signs were wrong too. For equal times the compounds' differed by 57%, with no sign wrong. With the phonons' own scattering they differed by 39%, with no sign wrong, in the 14 that gave a value. Most of the measurements are of films or were read off figures, and three doubtful ones were left out. Other studies of three of our worst misses, which we looked for only afterwards, differ from those used by up to tenfold and lie nearer to ours, so these figures may overstate our errors up to twofold.", "series": ["Crystals in I4/mmm with 1 Zn and 2 X in the primitive cell: Hall coefficients", "Crystals in I4/mmm with 2 Zr and 1 X in the primitive cell: Hall coefficients"], "doubts": ["Some of these results are doubtful; see the notes after them."], "with_the_phonons'_scattering": {"method": "The linearised Boltzmann equation was solved at 295 K, at each functional's own 0 K lattice and without spin–orbit coupling, with harmonic phonons and their couplings from density-functional perturbation theory. It leaves out thermal expansion, anharmonicity, defects and all other scattering. The mean free path is ρλ over the resistivity, averaged over three axes.", "by_method": {"r²SCAN": {"Hall_coefficient_1e-10_m3_C": {"field along a": -3.01, "field along c": -3.17, "mean": -3.06}, "resistivity_uohm_cm": {"along a": 49.3, "along c": 79.1, "mean": 56.4}, "mean_free_path_nm": 2.09, "Hall_mobility_cm2_V_s": 5.4, "cell_lengths_A": [3.291, 3.291, 11.302]}, "RPBE": {"Hall_coefficient_1e-10_m3_C": {"field along a": -1.56, "field along c": -2.08, "mean": -1.73}, "resistivity_uohm_cm": {"along a": 50.0, "along c": 73.6, "mean": 56.0}, "mean_free_path_nm": 1.95, "Hall_mobility_cm2_V_s": 3.1, "cell_lengths_A": [3.319, 3.319, 11.472]}}, "no_result": {"PBEsol": "Its harmonic phonons have imaginary modes, of up to 3.1i meV, beside which the scattering has no converged value."}, "the_resistivity's_lab_check": "This method missed its lab check. At room temperature the main method differed from the measured phonon-limited resistivities of 10 compounds by a factor of 1.6 on average (7 too low). Studies of one compound can differ by 70%. It differed from 16 less certain values, most of which include defects' resistance, by a factor of 1.9 on average (15 too low)."}, "Hall_coefficient_at_295_K_for_assumed_scattering_1e-10_m3_C": {"r²SCAN": {"equal_mean_free_paths": {"field along a": -1.67, "field along c": -1.22, "mean": -1.52}, "equal_relaxation_times": {"field along a": -2.82, "field along c": -2.76, "mean": -2.8}}, "PBEsol": {"equal_mean_free_paths": {"field along a": -0.762, "field along c": -0.755, "mean": -0.759}, "equal_relaxation_times": {"field along a": -1.18, "field along c": -1.9, "mean": -1.42}}, "LAK": {"equal_mean_free_paths": {"field along a": -3.63, "field along c": -2.21, "mean": -3.16}, "equal_relaxation_times": {"field along a": -3.67, "field along c": -2.97, "mean": -3.44}}, "HSE06": {"equal_mean_free_paths": {"field along a": -4.66, "field along c": -2.27, "mean": -3.87}, "equal_relaxation_times": {"field along a": -3.96, "field along c": -2.9, "mean": -3.61}}, "r²SCAN with spin–orbit coupling": {"equal_mean_free_paths": {"field along a": -1.76, "field along c": -1.25, "mean": -1.59}, "equal_relaxation_times": {"field along a": -3.04, "field along c": -2.78, "mean": -2.96}}}, "its_mean_for_equal_paths": {"sign": "All 5 methods with a value have it negative, though they share that assumption.", "range_across_methods_1e-10_m3_C": 3.11, "as_percent_of_their_mean_size": 140.0}, "from_that_mean": {"r²SCAN": {"sign": "as of electrons", "Hall_density_1e22_per_cm3": 4.11, "Hall_density_per_atom": 0.838, "Hall_mobility_for_each_nm_of_path_cm2_V_s": 1.28}, "PBEsol": {"sign": "as of electrons", "Hall_density_1e22_per_cm3": 8.22, "Hall_density_per_atom": 1.68, "Hall_mobility_for_each_nm_of_path_cm2_V_s": 0.751}, "LAK": {"sign": "as of electrons", "Hall_density_1e22_per_cm3": 1.98, "Hall_density_per_atom": 0.403, "Hall_mobility_for_each_nm_of_path_cm2_V_s": 2.4}, "HSE06": {"sign": "as of electrons", "Hall_density_1e22_per_cm3": 1.61, "Hall_density_per_atom": 0.329, "Hall_mobility_for_each_nm_of_path_cm2_V_s": 2.81}, "r²SCAN with spin–orbit coupling": {"sign": "as of electrons", "Hall_density_1e22_per_cm3": 3.92, "Hall_density_per_atom": 0.8, "Hall_mobility_for_each_nm_of_path_cm2_V_s": 1.34}}, "by_band_in_r²SCAN_for_equal_paths": {"about": "The bands near the Fermi level, upwards in energy, but for those with next to no part. Two that a screw axis sticks together on a face of the zone count as one.", "bands": [{"percent_of_the_conductivity": 35.3, "part_of_the_mean_Hall_coefficient_1e-10_m3_C": 1.85}, {"percent_of_the_conductivity": 64.7, "part_of_the_mean_Hall_coefficient_1e-10_m3_C": -3.37}]}, "magnetoresistance": {"about": "The rise of the resistivity in a field, in % and to no finer than 0.001, for equal paths. It depends only on the field times the path. A mean is over fields and currents along x, y and z. These values have no lab check.", "transverse_mean": {"r²SCAN": {"100 T nm": 0.93, "1000 T nm": 38.0}, "PBEsol": {"100 T nm": 0.82, "1000 T nm": 37.0}, "LAK": {"100 T nm": 0.84, "1000 T nm": 34.0}, "HSE06": {"100 T nm": 0.81, "1000 T nm": 32.0}, "r²SCAN with spin–orbit coupling": {"100 T nm": 0.87, "1000 T nm": 38.0}}, "longitudinal_mean": {"r²SCAN": {"100 T nm": 0.41, "1000 T nm": 17.0}, "PBEsol": {"100 T nm": 0.45, "1000 T nm": 18.0}, "LAK": {"100 T nm": 0.41, "1000 T nm": 18.0}, "HSE06": {"100 T nm": 0.42, "1000 T nm": 19.0}, "r²SCAN with spin–orbit coupling": {"100 T nm": 0.38, "1000 T nm": 17.0}}, "in_r²SCAN_at_100_T_nm": {"field along x": {"current along x": 0.3, "current along y": 0.51, "current along z": 1.8}, "field along y": {"current along x": 0.51, "current along y": 0.3, "current along z": 1.8}, "field along z": {"current along x": 0.48, "current along y": 0.48, "current along z": 0.63}}}, "Fermi_surface": {"r²SCAN": {"rho_lambda_1e-16_ohm_m2": {"along a": 10.4, "along c": 16.3, "mean": 11.8}, "mean_speed_1e5_m_s": 4.03, "ballistic_conductance_1e15_S_m2": {"(001)": 0.491, "(100)": 0.697, "(110)": 0.665, "(101)": 0.686, "(111)": 0.661}}, "PBEsol": {"rho_lambda_1e-16_ohm_m2": {"along a": 9.1, "along c": 13.0, "mean": 10.1}, "mean_speed_1e5_m_s": 3.74, "ballistic_conductance_1e15_S_m2": {"(001)": 0.6, "(100)": 0.796, "(110)": 0.768, "(101)": 0.793, "(111)": 0.765}}, "LAK": {"rho_lambda_1e-16_ohm_m2": {"along a": 11.4, "along c": 19.3, "mean": 13.2}, "mean_speed_1e5_m_s": 4.3, "ballistic_conductance_1e15_S_m2": {"(001)": 0.427, "(100)": 0.636, "(110)": 0.603, "(101)": 0.626, "(111)": 0.599}}, "HSE06": {"rho_lambda_1e-16_ohm_m2": {"along a": 11.7, "along c": 21.6, "mean": 13.8}, "mean_speed_1e5_m_s": 4.98, "ballistic_conductance_1e15_S_m2": {"(001)": 0.392, "(100)": 0.613, "(110)": 0.584, "(101)": 0.602, "(111)": 0.58}}, "r²SCAN with spin–orbit coupling": {"rho_lambda_1e-16_ohm_m2": {"along a": 10.4, "along c": 16.6, "mean": 11.9}, "mean_speed_1e5_m_s": 4.01, "ballistic_conductance_1e15_S_m2": {"(001)": 0.486, "(100)": 0.695, "(110)": 0.663, "(101)": 0.684, "(111)": 0.658}}}, "at_0_K": {"Hall_coefficient_1e-10_m3_C": {"r²SCAN": {"equal_mean_free_paths": {"field along a": -1.7, "field along c": -1.17, "mean": -1.52}, "equal_relaxation_times": {"field along a": -3.05, "field along c": -2.78, "mean": -2.96}}}, "largest_change_of_a_component_with_finer_meshes_and_sheets_in_r²SCAN": {"equal_mean_free_paths": {"1e-10_m3_C": 0.002, "percent_of_the_largest_component": 0.1}, "equal_relaxation_times": {"1e-10_m3_C": 0.01, "percent_of_the_largest_component": 0.3}}}, "copper_calculated_likewise": {"Hall_coefficient_at_295_K_1e-10_m3_C": {"with_the_phonons'_scattering": {"r²SCAN": -0.399, "PBEsol": -0.389, "RPBE": -0.477}, "equal_mean_free_paths": {"r²SCAN": -0.357, "PBEsol": -0.358, "LAK": -0.35, "HSE06": -0.375}, "equal_relaxation_times": {"r²SCAN": -0.452, "PBEsol": -0.453, "LAK": -0.444, "HSE06": -0.472}}, "transverse_magnetoresistance_at_100_T_nm_percent": {"r²SCAN": 0.027, "PBEsol": 0.027, "LAK": 0.027, "HSE06": 0.028}}, "structure_in_r²SCAN": {"conventional_cell": {"lengths_A": [3.2911, 3.2911, 11.3017], "angles_deg": [90.0, 90.0, 90.0]}, "primitive_vectors_A": [[-1.6456, 1.6456, 5.6508], [1.6456, -1.6456, 5.6508], [1.6456, 1.6456, -5.6508]], "fractional_sites": [["Zr", 0.3439, 0.3439, 0.0], ["Zr", 0.6561, 0.6561, 0.0], ["Zn", 0.0, 0.0, 0.0]]}, "notes_on_the_results": {"doubts": ["In HSE06 the program warned of a possible lower state, with a gap or unpaired spins, though true metals can get that warning too. None was searched for.", "Its lattice has imaginary harmonic phonons at 295 K in PBEsol, of up to 3.1i meV. Whether the real crystal keeps this structure wasn't calculated."]}, "run_times": ["r²SCAN relaxation of the crystal, with a search for lower electronic states, in our DFT code (3 atoms): 166 s on 32 vCPUs (AMD EPYC).", "r²SCAN Fermi sheets at 295 K, with their orbits in a magnetic field, in our DFT code (3 atoms): 319 s on 16 vCPUs (Intel Xeon).", "r²SCAN Fermi sheets at 0 K, with their orbits in a magnetic field, in our DFT code, 2 runs (3 atoms): 34 to 95 s each on 16 vCPUs (AMD EPYC, AMD EPYC 9755).", "PBEsol Fermi sheets at 295 K, with their orbits in a magnetic field, in our DFT code (3 atoms): 169 s on 16 vCPUs (Intel Xeon).", "LAK Fermi sheets at 295 K, with their orbits in a magnetic field, in our DFT code (3 atoms): 159 s on 16 vCPUs (AMD EPYC 9755).", "HSE06 Fermi sheets at 295 K, with their orbits in a magnetic field, in our DFT code (3 atoms): 136 s on 16 vCPUs (Intel Xeon).", "r²SCAN with spin–orbit coupling Fermi sheets at 295 K, with their orbits in a magnetic field, in our DFT code (3 atoms): 188 s on 16 vCPUs (AMD EPYC 9755).", "r²SCAN phonons and their Hall coefficient, in our DFT code (3 atoms): 906 s on 32 vCPUs (AMD EPYC).", "PBEsol relaxation of the crystal, with a search for lower electronic states, in our DFT code (3 atoms): 147 s on 32 vCPUs (AMD EPYC).", "PBEsol phonons and their Hall coefficient, in our DFT code (3 atoms): 2,010 s on 32 vCPUs (Intel Xeon).", "RPBE relaxation of the crystal, with a search for lower electronic states, in our DFT code (3 atoms): 403 s on 32 vCPUs (Intel Xeon).", "RPBE phonons and their Hall coefficient, in our DFT code (3 atoms): 1,259 s on 32 vCPUs (Intel Xeon)."]}